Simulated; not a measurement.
{"formula": "Pt2Bi2Te", "space_group": "P2_1/m", "property": "Bader charges", "method": {"name": "r²SCAN+rVV10, with Bader's analysis of the density", "program": "our DFT code", "known_error": "In our tests on over 100 crystals, our DFT code's and VASP's mean charges of an element differed by 0.01 e in the median, and by about 0.3 e at most, in perchlorates, where our DFT code's match a calculation with all the electrons."}, "notes": ["Sites are numbered by element in the order of the structure's list, and are given only where an element's atoms differ by 0.05 e or more.", "A Bader charge is not an oxidation state: in a salt it's usually smaller, and in an alloy it also counts how the atoms share the space.", "Our own script averages the atoms' charges, and gives any maximum of the density on a bond between two like atoms of a non-metal or metalloid to those atoms.", "Electrons between the atoms, as in an electride, count as an atom's unless the density has a maximum there.", "The values leave out spin–orbit coupling."], "structure": {"cell": {"a": 5.326, "b": 4.081, "c": 11.889, "beta": 102.02}, "sites": [["Pt", "2e", 0.1677, 0.25, 0.0373], ["Pt", "2e", 0.8119, 0.25, 0.6204], ["Bi", "2e", 0.2794, 0.25, 0.5443], ["Bi", "2e", 0.4924, 0.25, 0.8815], ["Te", "2e", 1.0243, 0.25, 0.2377]], "relaxed_in": "r²SCAN+rVV10", "starting_structure": "a calculated one from the Alexandria database"}, "values": {"mean_charges_e": {"Pt": -0.7, "Bi": 0.66, "Te": 0.07}, "charges_of_unlike_sites_e": {"Pt1": -0.64, "Pt2": -0.76, "Bi1": 0.63, "Bi2": 0.7}, "mean_basin_volumes_Å3": {"Pt": 22.9, "Bi": 25.9, "Te": 28.9}}, "ground_state": {"method": "r²SCAN+rVV10", "program": "our DFT code", "energy_above_hull_meV_per_atom": 96, "magnetic_order": "none"}, "run_times": {"this_property": ["Our DFT code, r²SCAN+rVV10 single point with Bader charges (10 atoms, 324 k-points): 19 s on 16 vCPUs (Intel Xeon)."]}}